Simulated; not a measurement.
{"formula": "NiPd3", "space_group": "Pnnm", "property": "band gap", "method": {"name": "HSE06, without phonons or spin–orbit coupling", "program": "dft", "known_error": "In our tests HSE06 closed several narrow gaps, of up to 0.3 eV, and an optical one of 0.75 eV. A zero can also be false where the real crystal has a lower symmetry."}, "notes": ["The remaining notes are on the crystal's structure and ground state.", "r²SCAN can give a metal moments that are too large, or that the real one lacks, and can choose the wrong order."], "structure": {"cell": {"a": 4.66, "b": 8.851, "c": 2.745}, "sites": [["Ni", "2a", 0, 0, 0], ["Pd", "2c", 0, 0.5, 0], ["Pd", "4g", 0.3609, 0.2604, 0]], "relaxed_in": "r²SCAN", "starting_structure": "a calculated one from the Alexandria database"}, "values": {"band_gap_eV": 0.0}, "ground_state": {"method": "r²SCAN", "program": "dft", "energy_above_hull_meV_per_atom": 33, "band_gap_eV": 0.0, "magnetic_order": "ferromagnetic"}, "notes_on_the_results": {"notes": ["Neither spin has a gap at the Fermi level in HSE06.", "The remaining notes are on the crystal's structure and ground state.", "The crystal's relaxation began in space group Imm2 with 4 atoms in the primitive cell, and didn't keep that symmetry.", "The crystal lies 33 meV per atom above another structure of this formula, one built by analogy with a form of NiPdPt₂, in space group P4/mmm."]}, "run_times": {"this_property": ["HSE06 single point with band energies (8 atoms, 150 k-points, bands at 12 k-points, spin-polarised): 2.5 min on 16 vCPUs (Intel Xeon).", "HSE06 single point (8 atoms, 150 k-points, spin-polarised): 68 s on 16 vCPUs (AMD EPYC).", "Together these used 58 vCPU-minutes."]}}